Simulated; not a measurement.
{"formula": "RbNaZnBr4", "space_group": "P2_1/m", "property": "orbital make-up of the electronic states", "method": {"name": "r²SCAN+rVV10, with Löwdin's projections of the states", "program": "our DFT code", "known_error": "In our tests on 61 crystals, our DFT code and VASP agreed within 0.05 eV on a centre and 1 point on a share nine times in ten, but another choice of orbitals often changes a share by 10 to 60% of itself, and typically moves a centre by 0.1 eV, or by 0.3 for an early metal's d and 0.7 for a metal's p."}, "notes": ["Our DFT code projects the states on free atoms' orbitals, made orthogonal by Löwdin's method, and our own script averages over energy, so counts and shares are approximate.", "A shell's centre is the mean energy of the middle 80% of its filled states, over all its element's atoms, and its marks are the means around their 10% and 90% points. Its count includes its share of the bonds, so a formally empty shell has one too.", "In our tests against measurement (in arXiv:1505.05245 and arXiv:2007.11150), r²SCAN put the d states of Zn and Cd 1.6 to 3.2 eV too high.", "Energies are from the valence-band top, and states are counted down to −17 eV. A shell may have gaps between its marks, so its centre is a mean and needn't be a level. Weight in a distant band can pull a mark far out, and the centre too.", "The shares of the highest filled and the lowest empty state are means over any states that are degenerate with them. Those within 0.3 eV can differ, since a flatter band nearby can outweigh that state.", "These states are calculated without spin–orbit coupling, which would split Br 4p and Rb 4p.", "The remaining notes are on the crystal's structure and ground state.", "The gap of a halide in r²SCAN+rVV10 is typically 25 to 35% too narrow, by our tests."], "caution": "Some of these results are doubtful; see the notes after them.", "structure": {"cell": {"a": 6.887, "b": 7.321, "c": 9.049, "beta": 108.11}, "sites": [["Rb", "2e", 0.2406, 0.25, 0.0578], ["Na", "2e", 0.2249, 0.25, 0.556], ["Zn", "2e", 0.7813, 0.25, 0.6764], ["Br", "2e", 0.5531, 0.25, 0.4187], ["Br", "2e", 0.6002, 0.25, 0.8648], ["Br", "4f", 0.0147, -0.005, 0.722]], "relaxed_in": "r²SCAN+rVV10", "starting_structure": "a calculated one from the Alexandria database"}, "values": {"filled_shells": {"Rb 4p": {"electrons_per_atom": 6.0, "centre_eV": -9.37, "lower_mark_eV": -9.4, "upper_mark_eV": -9.3}, "Zn 3d": {"electrons_per_atom": 10.0, "centre_eV": -5.42, "lower_mark_eV": -5.5, "upper_mark_eV": -4.8}, "Br 4p": {"electrons_per_atom": 5.7, "centre_eV": -1.29, "lower_mark_eV": -3.0, "upper_mark_eV": -0.5}}, "shares_within_0.3_eV_of_the_valence_band_top_percent": {"Br 4p": 96, "Zn 3d": 3, "the rest": 1}, "shares_within_0.3_eV_of_the_conduction_band_bottom_percent": {"Br 4p": 12, "the rest": 88}, "shares_of_the_highest_filled_state_percent": {"Br 4p": 96, "Zn 3d": 3, "the rest": 1}, "shares_of_the_lowest_empty_state_percent": {"Br 4p": 9, "the rest": 91}}, "ground_state": {"method": "r²SCAN+rVV10", "program": "our DFT code", "energy_above_hull_meV_per_atom": 14, "magnetic_order": "none"}, "notes_on_the_results": {"notes": ["The highest energy at which Rb 4p holds most of the states is −9.31 eV, and the next band begins 3.75 eV above that.", "The rest of the states lies in shells that aren't named, such as most elements' outer s, or in no orbital, as between the atoms. At the conduction-band bottom it is so large that the named shells are a poor description. Most metals' empty p shells aren't projected on, so their neighbours' counts and shares take in part of that weight."]}, "run_times": {"this_property": ["Our DFT code, r²SCAN+rVV10 single point with density of states (14 atoms, 48 k-points, 504-point k-mesh for the density of states): 42 s on 16 vCPUs (Intel Xeon)."]}}